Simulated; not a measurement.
{"formula": "Ti3VTe8", "space_group": "R-3m", "property": "electric field gradients and quadrupole couplings", "method": {"name": "r²SCAN+rVV10", "program": "dft", "known_error": "These runs use the DFT code's usual PAW data, as the ground state did."}, "notes": ["The gradients are for atoms at rest. Vzz is the tensor's principal value of largest size. A coupling is the size of eQVzz/h, for the isotope's tabulated quadrupole moment Q (Stone, IAEA, INDC(NDS)-0833, 2021). A site's number counts its element's sites in the structure's order.", "Spin–orbit coupling is left out, which can move the gradients at and beside Te. In our tests it moved some heavy elements' by next to nothing, and Bi's in Bi₂Se₃ by over half.", "The remaining notes are on the crystal's structure and ground state.", "r²SCAN+rVV10 can give a metal moments that are too large, or that the real one lacks, and can choose the wrong order."], "caution": "Some of these results are doubtful; see the notes after them.", "values": {"sites": {"Ti": {"Vzz_1e21_V_per_m2": -3.16, "asymmetry": 0.23, "isotope": "49Ti", "quadrupole_coupling_size_MHz": 18.9, "highest_NQR_line_MHz": 4.02}, "V": {"Vzz_1e21_V_per_m2": -4.84, "asymmetry": 0.68, "Vzz_axis": "at 46° to its shortest bond (to Te)", "isotope": "51V", "quadrupole_coupling_size_MHz": 6.08, "highest_NQR_line_MHz": 1.24}, "Te1": {"Vzz_1e21_V_per_m2": -14.9, "asymmetry": 0.04}, "Te2": {"Vzz_1e21_V_per_m2": -16.5, "asymmetry": 0.07}}}, "structure": {"cell": {"a": 7.47, "c": 20.783}, "sites": [["Ti", "9d", 0.5, 0, 0.5], ["V", "3b", 0, 0, 0.5], ["Te", "6c", 0, 0, 0.2499], ["Te", "18h", 0.1658, 0.8342, 0.5824]], "relaxed_in": "r²SCAN+rVV10", "starting_structure": "a calculated one from the Alexandria database"}, "ground_state": {"method": "r²SCAN+rVV10", "program": "dft", "energy_above_hull_meV_per_atom": 37, "magnetic_order": "ferromagnetic", "kind_of_order_is_decided_in_this_method": false}, "notes_on_the_results": {"notes": ["By Löwdin's projections in the DFT code, V's d orbitals hold 3.85 electrons, and dxy + dx²−y² − (dxz + dyz)/2 − dz² is −0.19, with z along the axis of Vzz. These counts move charge from anions to cations, so they compare only between sites with like neighbours, and to about 0.03 electron. A positive imbalance makes Vzz more positive, but uneven p orbitals, which aren't counted, often outweigh it.", "At Ti, Te1 and Te2, a coarser mesh of k-points may change the gradient by up to a quarter, or by 0.04 × 10²¹ V/m² where it is small.", "The gradients are those of the magnetic state, whose order, uneven filling of the orbitals or slight distortion can give a site a gradient or an asymmetry that the structure's symmetry forbids. Where it makes a site's atoms differ, the largest is given. Vzz runs from −3.16 to −3.02 at Ti and from −16.5 to −14.9 at Te2. An NQR line leaves out the hyperfine field of that order, which would split it.", "The remaining notes are on the crystal's structure and ground state.", "The crystal's relaxation began in space group C2/m with 12 atoms in the primitive cell, and ended within 0.03 Å of the higher symmetry of space group R-3m.", "The magnetic order is undecided, since the lowest states are too close to rank with confidence."]}, "run_times": {"this_property": ["r²SCAN+rVV10 single point with electric field gradients (12 atoms, 576 k-points, spin-polarised): 4.5 min on 16 vCPUs (Intel Xeon).", "r²SCAN+rVV10 single point with electric field gradients on a coarser k-mesh as a check (12 atoms, 288 k-points, spin-polarised): 82 s on 16 vCPUs (Intel Xeon).", "r²SCAN+rVV10 single point (12 atoms, 288 k-points, spin-polarised): 11 min on 16 vCPUs (AMD EPYC).", "Together these used 4.4 vCPU-hours."]}}